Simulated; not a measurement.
{"formula": "TiTe3", "space_group": "Cmcm", "property": "band gap", "method": {"name": "HSE06, without phonons or spin–orbit coupling, but for the values that name the coupling", "program": "dft", "known_error": "In our tests HSE06 closed several narrow gaps, of up to 0.3 eV, and an optical one of 0.75 eV. A zero can also be false where the real crystal has a lower symmetry."}, "notes": ["The calculation keeps the crystal's symmetry, so it could miss a gap that needs orbitals or charges to order, or atoms to pair."], "structure": {"cell": {"a": 5.888, "b": 20.017, "c": 3.75}, "sites": [["Ti", "4c", 0, 0.1676, 0.25], ["Te", "4c", 0, 0.7264, 0.25], ["Te", "8g", 0.2367, 0.9125, 0.25]], "relaxed_in": "r²SCAN+rVV10", "starting_structure": "a calculated one from the Alexandria database"}, "values": {"band_gap_eV": 0.0, "band_gap_with_spin_orbit_eV": 0.0}, "ground_state": {"method": "r²SCAN+rVV10", "program": "dft", "energy_above_hull_meV_per_atom": 45, "band_gap_eV": 0.0, "band_gap_with_spin_orbit_eV": 0.0, "magnetic_order": "none"}, "notes_on_the_results": {"notes": ["When HSE06 is made self-consistent with spin–orbit coupling, there is still no gap."]}, "run_times": {"this_property": ["HSE06 single point with band energies (8 atoms, 72 k-points, bands at 9 k-points): 2.8 min on 16 vCPUs (AMD EPYC).", "HSE06 single point (8 atoms, 72 k-points): 77 s on 16 vCPUs (AMD EPYC).", "r²SCAN+SOC single point with band energies (8 atoms, 120 k-points, with a search for the band edges over many further k-points): 23 s on 16 vCPUs (AMD EPYC).", "HSE06+SOC single point with band energies (8 atoms, 72 k-points, bands at 3 k-points): 6.6 min on 32 vCPUs (AMD EPYC).", "r²SCAN single point, 2 runs (8 atoms): 7 s (40 k-points) and 20 s (440 k-points) on 4 vCPUs (AMD EPYC).", "r²SCAN single point with band energies (8 atoms, 192 k-points, bands at 182 k-points): 14 s on 16 vCPUs (AMD EPYC).", "Together these used 4.8 vCPU-hours."]}}